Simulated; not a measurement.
{"formula": "TlIn(CO3)2", "space_group": "C2/c", "property": "band gap under pressure", "method": {"name": "r²SCAN, from cells of slightly less and more volume with the shape and atoms relaxed, at 0 K", "program": "dft", "known_error": "In our tests of r²SCAN on nine mostly stiff crystals without moments, the gap's dE/d ln V was on average 1.0 eV from the measured one and its dE/dP 7 meV per GPa, though a soft crystal's error per GPa can be many times that."}, "notes": ["The slopes leave out spin–orbit coupling, which can change them.", "The remaining notes are on the crystal's structure and ground state.", "The gap in r²SCAN is typically 20 to 30% too narrow, by our tests."], "caution": "Some of these results are doubtful; see the notes after them.", "values": {"gap_slope_with_pressure_meV_per_GPa": null, "gap_slope_with_log_volume_eV": null, "least_direct_gap_slope_with_log_volume_eV": null, "hydrostatic_bulk_modulus_GPa": 48.8}, "structure": {"cell": {"a": 8.635, "b": 9.589, "c": 6.856, "beta": 109.82}, "sites": [["Tl", "4e", 0, 0.1001, 0.25], ["In", "4e", 0, 0.6531, 0.25], ["C", "8f", 0.211, 0.3873, 0.2211], ["O", "8f", 0.0887, 0.332, 0.079], ["O", "8f", 0.1525, 0.1777, 0.6985], ["O", "8f", 0.1998, 0.491, 0.7945]], "relaxed_in": "r²SCAN", "starting_structure": "a guess, made by putting other elements into another crystal's structure, and relaxing or resizing it with learned potentials"}, "ground_state": {"method": "r²SCAN", "program": "dft", "energy_above_hull_meV_per_atom": 0, "band_gap_eV": 4.59, "band_gap_with_spin_orbit_eV": 4.58, "magnetic_order": "none"}, "notes_on_the_results": {"notes": ["With 2% less and more volume (steps of 0.02 in ln V), and the shape and atoms relaxed, the pressure changes by +1.01 and −0.94 GPa, which is a bulk modulus of 48.8 GPa. Each 1% of volume changes a by 0.36%, b by 0.00% and c by 0.90%, and the angles too.", "The r²SCAN gap changes by −57 meV when squeezed and by +1 meV when stretched. Those make no single slope. The squeezed side alone gives a dE/d ln V of 2.83 eV and the stretched side 0.03, and neither counts as a result.", "The least direct gap changes by −64 meV when squeezed and by +55 meV when stretched. Those make no single slope. The squeezed side alone gives a dE/d ln V of 3.20 eV and the stretched side 2.77, and neither counts as a result."]}, "run_times": {"this_property": ["r²SCAN relaxation in a fixed cell, 7 runs (20 atoms, 144 k-points): from 15 s (1 step) to 61 s (7 steps) on 16 vCPUs (Intel Xeon), summing to 4.2 min.", "r²SCAN single point with band energies, 3 runs (20 atoms, 45 k-points): from 7 s (bands at 58 k-points) to 18 s (bands at 59 k-points) on 16 vCPUs, summing to 36 s.", "Together these used 76 vCPU-minutes."]}}